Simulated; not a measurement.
{"material": "Cmcm ScSi(001) on Pnma ZrPtGe(101)", "family": "joints between two conductors", "design": {"substrate": "ZrPtGe", "film": "ScSi", "fit": 1}, "method": "One abrupt interface between two stoichiometric slabs in vacuum, at 0 K, with the film strained to the substrate. Indices are on the axes of each space group's standard setting. Each crystal was relaxed beforehand in r²SCAN+rVV10 in VASP. The learned potential PET-MAD ranked its faces and endings, and with D3 chose the arrangement, and but for magnetic metals and some other magnets set the film's thinning and inner displacements and each slab's far face, which DFT holds as they are. r²SCAN+rVV10 in our DFT code (PAW, 480 eV, dipole correction) relaxed up to 6 Å on each side of the interface, and the same atoms of each slab alone, for up to three pairs of endings. The values are those of the pair with the highest work of separation less the cost of its two cuts, which is the potential's less what the bare slabs gain in DFT.", "check_against_measurements": {"summary": "The works were compared with published values for 30 pairs. The 6 pairs of solid elements, whose values rest on estimated surface energies, were 0.27 J/m² off (root mean square), but the 24 of a metal on a carbide, nitride or boride, mostly measured as liquid drops and then raised by 28% (the median by which the solid metals' calculated surface energies exceed their liquids' measured surface tensions), were 1.3 J/m² too high on average, and their differences hardly beat predicting none (1.15 against 1.26 J/m²). The work functions of 41 faces, nearly all of elements, were 0.31 eV off, and 0.11 eV too low on average. Works between other compounds, and the distance, are unchecked. About a fifth of the library was added after this comparison: most of its magnets, ordered alloys and semimetals, every crystal of over 24 atoms, and those with Pr, Nd or a noble gas.", "properties": {"work of separation": {"bar": "missed, with an error in a change of 1.18 J/m², against a bar of 0.45 and 1.44 for predicting no change", "least_change_taken_as_resolved": "1.45 J/m²"}, "contact potential": {"bar": "missed, with an error in a change of 0.41 eV, against a bar of 0.30 and 0.82 for predicting no change", "least_change_taken_as_resolved": "0.45 eV"}}}, "warnings": ["Nothing tests how far the two crystals would react in time, or whether this interface could be grown. Other faces, endings or oxygen contents can give very different values."], "substrate": {"formula": "ZrPtGe", "space_group": "Pnma", "lattice_lengths_A": [6.677, 3.977, 7.685], "face": "(101)", "cells_in_the_ending": 1, "outer_planes_before_relaxing": "ZrGe, Zr at 0.4 Å, Pt at 0.8 Å, PtGe at 1.3 Å", "on_the_relaxed_bare_face": "each element's outermost atom lies at a depth of 0.0 Å for Ge, 0.4 Å for Zr and 1.0 Å for Pt", "bare_work_function_eV": 3.91}, "film": {"formula": "ScSi", "space_group": "Cmcm", "lattice_lengths_A": [3.986, 9.885, 3.663], "face": "(001)", "cells_in_the_ending": 1, "outer_planes_before_relaxing": "ScSi, ScSi at 1.8 Å", "on_the_relaxed_bare_face": "each element's outermost atom lies at a depth of 0.0 Å for Si and 0.1 Å for Sc", "note": "The lattice lengths are the unstrained crystal's, and the bare levels the strained film's.", "bare_work_function_eV": 3.74}, "fit": "2 cells of ScSi(001) on 1 of ZrPtGe(101), with [100] along [010], in 40.5 Å² and 64 atoms; the film is strained by +3.0% and −0.2% in the plane and −0.2% along its normal", "values": {"work_of_separation_J_per_m2": 3.71, "shortest_distance_across_A": 2.46, "contact_potential_eV": -0.17}, "standard_errors": {}, "definitions": {"work_of_separation_J_per_m2": "The energy to part the interface into two relaxed slabs, with the film still strained.", "shortest_distance_across_A": "The shortest distance between an atom of the substrate and one of the film.", "contact_potential_eV": "The film's work function less the substrate's, on the bare faces that join."}, "search": ["the learned potential PET-MAD, with D3's dispersion, relaxed 48 placings of 3 pairs of endings, and has a work of separation of 3.94 J/m² for this one", "ZrPtGe ends, before relaxing and in one cell of its face, in ZrGe, Zr at 0.4 Å, Pt at 0.8 Å, PtGe at 1.3 Å", "ScSi ends, before relaxing and in one cell of its face, in ScSi, ScSi at 1.8 Å"], "other_endings": ["in the same DFT with ZrPtGe ending in PtGe, Pt at 0.6 Å, Zr₂ at 1.2 Å, Ge at 1.4 Å, which ranks 0.39 J/m² behind: contact potential −0.89 eV and work of separation 3.38 J/m², with a bare work function of 4.63 eV for ZrPtGe and Si–Pt nearest across (its joined cell's furthest atom, of Pt, moved 0.20 Å)", "in the same DFT with ZrPtGe ending in Ge, Pt at 0.4 Å, Zr₂ at 1.0 Å, Ge at 1.2 Å, which ranks 1.09 J/m² behind: contact potential −0.56 eV and work of separation 2.79 J/m², with a bare work function of 4.30 eV for ZrPtGe and Si–Ge nearest across (its joined cell's furthest atom, of Si, moved 0.31 Å)"], "bonding": "shortest distance across 2.46 Å (Si–Ge, the film's atom first); contacts within 1.17 times their covalent radii and 0.7 Å of both atoms' shortest: Si–Ge 2.5 per nm² at 2.46 Å, Si–Pt 2.5 per nm² at 2.48 Å, Si–Zr 9.9 per nm² at 2.75–2.77 Å, Sc–Ge 7.4 per nm² at 2.78–2.81 Å, Sc–Pt 7.4 per nm² at 3.04–3.16 Å, Sc–Zr 2.5 per nm² at 3.38 Å", "structure": {"cell_A": [[3.977, 0.0, 0.0], [0.0, 10.18, 0.0], [0.0, 0.0, 40.32]], "symbols": "Ge Zr Zr Pt Ge Pt Pt Ge Pt Zr Zr Ge Ge Zr Zr Pt Ge Pt Pt Ge Pt Zr Zr Ge Ge Zr Zr Pt Ge Pt Pt Ge Pt Zr Zr Ge Sc Si Sc Si Sc Si Sc Si Sc Si Sc Si Sc Si Sc Si Sc Si Sc Si Sc Si Sc Si Sc Si Sc Si", "substrate_atoms": 36, "positions_from_the_learned_potential_A": [[1.0, 1.18, 6.99], [2.98, 9.31, 7.35], [0.99, 3.98, 7.57], [2.98, 5.95, 7.96], [0.99, 7.45, 7.91], [2.99, 1.74, 8.5], [1.0, 9.88, 9.3], [2.98, 4.03, 9.58], [1.0, 5.61, 9.99], [2.98, 7.77, 10.3], [0.99, 2.45, 10.63], [2.98, 0.36, 10.74], [0.99, 6.94, 12.09], [2.98, 4.85, 12.2], [0.99, 9.7, 12.48], [2.98, 1.74, 12.89], [0.99, 3.26, 13.31], [2.98, 7.57, 13.54], [0.99, 5.56, 14.34], [2.98, 9.88, 14.57], [0.99, 1.22, 14.99], [2.98, 3.44, 15.4], [0.99, 8.29, 15.68], [2.98, 6.2, 15.79], [1.0, 2.55, 17.13], [2.99, 0.42, 17.26], [1.0, 5.33, 17.51], [2.99, 7.55, 17.9], [1.0, 8.98, 18.42], [2.99, 3.25, 18.51], [1.01, 1.15, 19.34], [2.99, 5.6, 19.56], [1.0, 7.03, 20.26], [2.99, 9.2, 20.53], [1.0, 3.95, 20.65], [2.99, 1.81, 20.67], [1.0, 1.22, 33.2], [1.0, 8.28, 33.33], [2.99, 9.09, 31.48], [2.99, 1.78, 31.43], [1.0, 1.14, 29.6], [1.0, 8.47, 29.6], [2.99, 9.14, 27.79], [2.99, 1.78, 27.79], [1.0, 1.13, 26.0], [1.0, 8.48, 25.96], [2.99, 9.11, 24.13], [2.99, 1.78, 24.23], [1.0, 1.08, 22.47], [1.0, 8.43, 22.28], [2.99, 6.31, 33.2], [2.99, 3.19, 33.33], [1.0, 4.0, 31.48], [1.0, 6.87, 31.43], [2.99, 6.23, 29.6], [2.99, 3.38, 29.6], [1.0, 4.05, 27.79], [1.0, 6.87, 27.79], [2.99, 6.24, 25.98], [2.99, 3.4, 26.01], [1.0, 4.05, 24.22], [1.0, 6.88, 24.16], [2.99, 6.23, 22.32], [2.99, 3.44, 22.49]], "relaxed_positions_A": [[1.0, 1.18, 6.99], [2.98, 9.31, 7.35], [0.99, 3.98, 7.57], [2.98, 5.95, 7.96], [0.99, 7.45, 7.91], [2.99, 1.74, 8.5], [1.0, 9.88, 9.3], [2.98, 4.03, 9.58], [1.0, 5.61, 9.99], [2.98, 7.77, 10.3], [0.99, 2.45, 10.63], [2.98, 0.36, 10.74], [0.99, 6.94, 12.09], [2.98, 4.85, 12.2], [0.99, 9.7, 12.48], [2.98, 1.74, 12.89], [0.99, 3.26, 13.31], [2.98, 7.57, 13.54], [0.99, 5.56, 14.34], [2.98, 9.88, 14.57], [0.99, 1.22, 14.99], [2.98, 3.44, 15.4], [0.99, 8.29, 15.68], [2.98, 6.2, 15.79], [0.99, 2.56, 17.12], [2.98, 0.46, 17.24], [0.99, 5.32, 17.52], [2.98, 7.54, 17.97], [1.0, 9.03, 18.37], [2.98, 3.22, 18.52], [1.0, 1.16, 19.35], [2.98, 5.55, 19.59], [0.99, 7.04, 20.17], [2.98, 9.21, 20.52], [1.0, 3.92, 20.69], [2.98, 1.8, 20.71], [1.0, 1.16, 33.29], [1.0, 8.22, 33.43], [2.99, 9.02, 31.57], [2.99, 1.72, 31.52], [1.0, 1.07, 29.7], [1.0, 8.41, 29.69], [2.98, 9.08, 27.89], [2.98, 1.72, 27.88], [1.0, 1.13, 26.05], [1.0, 8.46, 26.03], [2.98, 9.06, 24.18], [2.98, 1.76, 24.27], [1.0, 1.08, 22.51], [1.0, 8.39, 22.26], [2.99, 6.25, 33.29], [2.99, 3.13, 33.43], [1.0, 3.93, 31.57], [1.0, 6.81, 31.52], [2.99, 6.16, 29.7], [2.99, 3.32, 29.69], [1.0, 3.99, 27.89], [1.0, 6.81, 27.88], [2.98, 6.24, 26.02], [2.98, 3.37, 26.08], [1.0, 4.01, 24.27], [1.0, 6.84, 24.2], [2.98, 6.23, 22.32], [2.98, 3.44, 22.53]], "largest_force_eV_per_A": 0.07}, "run_times": ["structure search with the learned potential PET-MAD and D3 (64 atoms): 131 s on 16 vCPUs (AMD EPYC).", "r²SCAN+rVV10 relaxation of a slab in our DFT code, 7 runs (28 to 64 atoms): 57 to 254 s each on 16 vCPUs (Intel Xeon).", "r²SCAN+rVV10 single point of a slab in our DFT code, 7 runs (28 to 64 atoms): 48 to 172 s each on 16 vCPUs (AMD EPYC, Intel Xeon)."]}